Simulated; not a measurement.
{"title": "A matched pair for the selective deposition of Mo: MoCl₅, with no inhibitor, on Mo(110) and on GaN", "precursor": "MoCl₅ [molybdenum pentachloride]", "co-reactant": "H₂ [hydrogen]", "series": ["Selective deposition: each precursor, with no inhibitor, on two surfaces. The first is bare Mo(110), and the second is GaN(0001), with OH on three in four of the top Ga atoms and H₂O on the rest", "Selective deposition: MoCl₅ [molybdenum pentachloride], with no inhibitor, on two surfaces. The first is bare Mo(110), and the second is each member in turn"], "method": "Plane-wave PAW DFT, on periodic slabs. Learned potentials quenched any glass and proposed the poses and paths, and r²SCAN+rVV10 refined the lowest, so it gives the structures, bond lengths and charges. The other functionals' energies are single points on those structures, with hybrids only where the slab has a gap. A lower pose or path may exist, and only a few sorts of first reaction were searched.", "known_errors": "Such calculations failed our test of whether they predict a measured selectivity. A kinetic rule, which we fixed beforehand, turned their energies into a call of growth on one surface, on the other, or with no selectivity. It was right for 22 of 50 published cases (44%), where always saying “no selectivity” is right for 25. Of the 25 selective cases it got 6 and had 3 backwards, and it called 9 of the other 25 selective. Where all the functionals agreed it was right for 19 of 38. On 24 further cases it got 11, as does that same guess. This tests the slabs, the energies and that rule together, and says nothing of any one energy's accuracy. The simpler comparisons of rates that are given here weren't tested themselves, and neither they nor the methods' agreement should be read as a forecast of whether or where a film grows. Each surface is one small, ideal patch, which is taken to stay as it is. A rate is that of the most reactive site that was found, however scarce, so a face with few such sites can seem as reactive as one with many. Steps, grain boundaries, dirt, later reactions, the precursor's decomposition in the gas and the growth of nuclei are left out, so a ratio of first steps' rates isn't a film's selectivity. This method's transition states missed our check against measurements: r²SCAN+rVV10 put 18 of 19, mostly of small molecules on silicon and metals, lower against the gas than experiments do, and was off by 0.38 eV on average (76% of their mean size, or 3.7 decades in a rate at 250 °C), and rev-vdW-DF2 by 0.30 eV (59%). A second check judged r²SCAN+rVV10's mean errors by pass marks that we fixed beforehand. Its measurements are mostly of small molecules, and its desorptions mostly of weakly bound ones, near 200 K. The 55 free-energy barriers to desorption from metals were 22% off, mostly too high, which passes, but is no better than guessing one value for all (rev-vdW-DF2 was 30% off, mostly too low, and misses). Without Au and Ag r²SCAN+rVV10's error is 32%, which would miss. The 31 on bare oxides and graphite were 18% off, which passes (rev-vdW-DF2 was 29% off, and misses). The 20 prefactors of desorption were 1.5 decades off, mostly too high, which only just passes, but is no better than guessing one value for all. The 16 free-energy barriers to a first reaction on metals were 26% off, mostly too low, which misses (rev-vdW-DF2 was 26% off, mostly too low, and misses). The 14 free-energy barriers to a layer's decomposition on metals were 51% off, mostly too high, which misses, and is no better than guessing one value for all (rev-vdW-DF2 was 50% off, and misses). The worst was four times too high, in a perfect layer that left its fragments no free site, and 3 more layers gave no value. The 10 chances that a precursor reacts at a collision were 4.2 decades off, too high in 8, which misses, and is no better than guessing one value for all (rev-vdW-DF2 was 4.0 decades off, too high in 8, and misses). About half of those references are our estimates from the dose that saturates a face, whereas the calculation is for its best site. The 12 chances that H₂ or CH₄ reacts at a collision with a metal were 1.6 decades off, too high in 12, which passes (rev-vdW-DF2 was 1.0 decades off, too high in 10, and passes). The 43 full layers' densities were 27% off, which misses. On metals the outcome was right for 42 of 43 molecules that react on heating, and 18 of 27 that leave whole, which misses. Another 5 of its slowest cases hadn't ended. No rate was checked for a precursor of Mo, Ru or Hf, on a native oxide, or for any precursor on a layer. The GaN slab isn't in its lowest form. The values here count from the slab as it was prepared, unless they say otherwise.", "definitions": "Energies are electronic ones, in eV, with no zero-point term. A binding energy, a top and a reaction energy count from the surface and the molecule apart, and are negative where they lie lower. A reaction's top is its highest saddle, or what stands in for one, and its products may lie higher still. Its barrier is that top above the whole molecule's bound state, as it's given. No barrier was searched between that state and the gas or a path's start, so the desorption barrier is taken as the binding's size. A reaction's values are those of the site where its path was followed, and its product may lie lower at another. A table of the fastest reaction's rates takes each method's own fastest at each temperature. A star marks what is bound to the surface, and ·H a molecule or ligand that has taken up a hydrogen.", "rates": {"about": "Rates are by transition-state theory, from each named method's energies on r²SCAN+rVV10's structures, with a value for each temperature. The spread is the range of the methods' logarithms. rev-vdW-DF2 and optB88-vdW are close kin, so their agreement shows little. Gases are ideal, with their translation, rigid rotation, symmetry number and spin. Calculated vibrations are r²SCAN+rVV10's harmonic ones, of the whole molecule and of the surface's light atoms that it engages. A small imaginary one counts as real, and any under 50 cm⁻¹ is raised to that. Estimated vibrations come from a rule of ours, which turns a gas's rigid motions into soft vibrations and is fitted to calculated ones, so their prefactors are only typical ones. On 919 calculated states, most of them outside that fit, it misses the free energy's thermal part by 12% on average (about 13-fold in a rate at 280 °C), and by far more with bulky ligands, so it's shifted to match a like calculated state where there is one. Every site is taken to cover 0.2 nm², to match the calculated one, to ignore its neighbours and to trap each molecule that strikes it while it's empty. Desorption follows from that by detailed balance. “At once” marks a constant over kT/h, about 10¹³ s⁻¹, where this theory fails and no spread is given. A reaction's rate is how fast an unreacted site is converted for good, if that were its only reaction. A product can fall back until its by-product leaves, or until a further step uses it up, which is assumed to take a second. Only the time that a site spends unreacted is counted, so a rate can exceed that step's. A reaction with no barrier, whose product lies below the bound molecule, is taken straight from the gas, with no wait as that molecule, so its rate is an upper limit. An H atom that splits off an arriving molecule on a metal is assumed not to return. The rate includes the wait for a molecule, so it can't exceed the collisions, and methods that all reach that limit may still differ on the barrier. Tunnelling, other conformers and a weakly bound molecule's free gliding are left out, so the spread isn't the whole error. These are single steps on an ideal face, and not rates of growth.", "celsius": [250, 400, 550], "pressures_Pa": {"precursor": 10, "co-reactant": 100}}, "surfaces": {"Mo(110)": {"is": "bare Mo(110)", "work_function_eV": {"r²SCAN+rVV10": 4.74}}, "GaN": {"is": "GaN(0001), with OH on three in four of the top Ga atoms and H₂O on the rest", "note": "The slab is undoped, so the field of the crystal's spontaneous polarisation isn't screened by carriers.", "slab's_band_edges_from_the_vacuum_eV": {"r²SCAN+rVV10": {"highest_filled": -6.6, "lowest_empty": -3.56}, "HSE06-D3(BJ)": {"highest_filled": -7.2, "lowest_empty": -3.44}}}}, "precursor_on_the_clean_surfaces": {"Mo(110)": {"cell": "1.12 nm², 64 atoms before the gas, 3×3 k-points and 510 eV", "doubts": ["Some of these results are doubtful; see the notes after them."], "whole_molecule": {"held_by": "4 bonds between its Mo and the face's Mo and 8 bonds between its Cl and the face's Mo", "shortest_distances_Å": {"its Mo to the face's Mo": 2.58, "its Cl to the face's Mo": 2.41}, "its_most_stretched_bond": "Mo–Cl, by 16%", "bader_charge_of_the_bound_molecule_e": -1.8, "binding_energy_eV": {"r²SCAN+rVV10": -6.78, "rev-vdW-DF2": -6.31, "optB88-vdW": -6.23, "spread": "0.55 eV (8%)"}, "vibrations": "calculated", "desorption": {"log10_prefactor_per_second_at_400_C": 17.4, "log10_rate_constant_per_second": {"r²SCAN+rVV10": [-46.6, -32.3, -23.3], "rev-vdW-DF2": [-42.0, -28.8, -20.4], "optB88-vdW": [-41.3, -28.2, -19.9], "spread": [5.3, 4.1, 3.4]}}}, "fastest_reaction_by_r²SCAN+rVV10_at_400_C": {"equation": "MoCl₅ → MoCl₄* + Cl*", "doubts": ["Some of these results are doubtful; see the notes after them."], "sort": "scission of its Mo–Cl bond", "bader_charge_of_the_gas's_atoms_at_its_end_e": -2.19, "reaction_energy_eV": {"r²SCAN+rVV10": -7.56, "rev-vdW-DF2": -6.98, "optB88-vdW": -6.85, "spread": "0.71 eV (9%)"}, "vibrations": "calculated", "notes_on_the_results": {"doubts": ["No barrier was found on the path to its product, so its rate is an upper limit."]}}, "log10_rate_of_the_fastest_reaction_per_site_per_second": {"r²SCAN+rVV10": [4.1, 4.1, 4.0], "rev-vdW-DF2": [4.1, 4.1, 4.0], "optB88-vdW": [4.1, 4.1, 4.0], "spread": [0.0, 0.0, 0.0]}, "notes_on_the_results": {"doubts": ["The search for poses also met a reacted state (MoCl₅ → MoCl₃* + Cl* + Cl*) at about -7.7 eV in r²SCAN+rVV10, below the bound molecule and every product on the surface that is given. No path to it is given, so the molecule may be held more firmly than these values and rates suggest."]}}, "GaN": {"cell": "1.05 nm², 132 atoms before the gas, 2×2 k-points and 540 eV", "doubts": ["Some of these results are doubtful; see the notes after them."], "whole_molecule": {"held_by": "1 bond between its Mo and the face's O and 6 hydrogen bonds between its Cl and the face's H", "shortest_distances_Å": {"its Mo to the face's O": 1.83, "its Cl to the face's H": 1.94}, "its_most_stretched_bond": "Mo–Cl, by 10%", "bader_charge_of_the_bound_molecule_e": -0.41, "binding_energy_eV": {"r²SCAN+rVV10": -1.94, "rev-vdW-DF2": -1.69, "optB88-vdW": -1.85, "HSE06-D3(BJ)": -2.2, "spread": "0.51 eV (26%)"}, "vibrations": "calculated", "desorption": {"log10_prefactor_per_second_at_400_C": 19.6, "log10_rate_constant_per_second": {"r²SCAN+rVV10": [1.4, 5.5, 8.1], "rev-vdW-DF2": [3.8, 7.4, 9.6], "optB88-vdW": [2.3, 6.2, 8.6], "HSE06-D3(BJ)": [-1.1, 3.6, 6.5], "spread": [4.9, 3.8, 3.1]}}}, "fastest_reaction_by_r²SCAN+rVV10_at_400_C": {"equation": "O–H* + MoCl₅ → O–MoCl₄* + HCl", "sort": "exchange of its Cl with the face's O–H", "lengths_at_its_top_Å": {"O–H, parting": 1.02, "H–Cl, forming": 1.81, "Mo–O, forming": 1.82}, "barrier_eV": {"r²SCAN+rVV10": 1.18, "rev-vdW-DF2": 1.16, "optB88-vdW": 1.15, "HSE06-D3(BJ)": 1.22, "spread": "0.07 eV (6%)"}, "top_eV": {"r²SCAN+rVV10": -0.76, "rev-vdW-DF2": -0.52, "optB88-vdW": -0.7, "HSE06-D3(BJ)": -0.98, "ωB97M-V": -0.66, "spread": "0.46 eV (61%)"}, "reaction_energy_with_the_by_product_in_the_gas_eV": {"r²SCAN+rVV10": -0.84, "rev-vdW-DF2": -0.65, "optB88-vdW": -0.82, "HSE06-D3(BJ)": -1.14, "ωB97M-V": -1.09, "spread": "0.49 eV (58%)"}, "desorption_barrier_of_the_by_product_eV": {"r²SCAN+rVV10": 0.31, "rev-vdW-DF2": 0.26, "optB88-vdW": 0.3, "HSE06-D3(BJ)": 0.3, "ωB97M-V": 0.19, "spread": "0.12 eV (39%)"}, "vibrations": "calculated", "log10_prefactor_per_second_at_400_C": 12.5}, "log10_rate_of_the_fastest_reaction_per_site_per_second": {"r²SCAN+rVV10": [1.6, 2.6, 1.6], "rev-vdW-DF2": [1.6, 0.9, 0.1], "optB88-vdW": [1.9, 2.2, 1.2], "HSE06-D3(BJ)": [1.2, 3.5, 2.9], "spread": [0.7, 2.6, 2.8]}, "other_reactions": [{"equation": "MoCl₅ → MoCl₅*, with new covalent bonds", "no_result": "DFT followed it, but its top, its product or its rate was unsound, so its values are left out. As calculated it wasn't clearly faster than those that are given, though it might be."}], "notes_on_the_results": {"doubts": ["3 of the face's protons moved to, or well towards, another atom under the bound molecule. The binding includes that, and no barrier to it was searched for.", "The search for poses also met a reacted state (MoCl₅ → MoCl₄(O)* + Cl*, with what it took from the face in brackets) at about -2.3 eV in r²SCAN+rVV10, below the bound molecule and every product on the surface that is given. No path to it is given, so the molecule may be held more firmly than these values and rates suggest."]}}}, "co_reactant_on_the_clean_surface": {"Mo(110)": {"cell": "1.12 nm², 64 atoms before the gas, 3×3 k-points and 510 eV", "whole_molecule": {"held_by": "2 bonds between its H and the face's Mo", "shortest_distances_Å": {"its H to the face's Mo": 1.88}, "its_most_stretched_bond": "H–H, by 17%", "bader_charge_of_the_bound_molecule_e": -0.17, "binding_energy_eV": {"r²SCAN+rVV10": -0.5, "rev-vdW-DF2": -0.4, "optB88-vdW": -0.35, "spread": "0.15 eV (30%)"}, "vibrations": "calculated", "desorption": {"log10_prefactor_per_second_at_400_C": 14.4, "log10_rate_constant_per_second": {"r²SCAN+rVV10": [10.2, 11.2, 11.7], "rev-vdW-DF2": [11.1, 11.9, 12.3], "optB88-vdW": [11.6, 12.3, 12.6], "spread": [1.4, 1.1, 0.9]}}}, "fastest_reaction_by_r²SCAN+rVV10_at_400_C": {"equation": "H₂ → H* + H*", "doubts": ["Some of these results are doubtful; see the notes after them."], "sort": "scission of its H–H bond", "lengths_at_its_top_Å": {"H–H, parting": 1.06}, "bader_charge_of_the_gas's_atoms_at_its_end_e": -0.98, "barrier_eV": {"r²SCAN+rVV10": 0.05, "rev-vdW-DF2": 0.07, "optB88-vdW": 0.08, "spread": "0.03 eV"}, "top_eV": {"r²SCAN+rVV10": -0.45, "rev-vdW-DF2": -0.34, "optB88-vdW": -0.27, "spread": "0.18 eV (40%)"}, "reaction_energy_eV": {"r²SCAN+rVV10": -1.62, "rev-vdW-DF2": -1.41, "optB88-vdW": -1.33, "spread": "0.29 eV (18%)"}, "vibrations": "calculated", "log10_prefactor_per_second_at_400_C": 13.0, "notes_on_the_results": {"doubts": ["By r²SCAN+rVV10 at 400 °C its H could return within a second, so its rate holds only if that H is carried off."]}}, "log10_rate_of_the_fastest_reaction_per_site_per_second": {"r²SCAN+rVV10": [6.2, 6.2, 6.1], "rev-vdW-DF2": [6.2, 6.1, 6.0], "optB88-vdW": [6.2, 6.0, 5.9], "spread": [0.0, 0.2, 0.2]}}}, "comparison": {"about": "These are calculated steps on ideal slabs, and no forecast of whether or where a film grows, even where the methods agree. A rule that we built on such steps called 22 of 50 published cases of selective deposition rightly (44%), where always saying “no selectivity” gets 25. What follows comes from the same states as the rates above. The precursor's uptake is how often an empty site gains it for at least a second. Where the bound molecule stays that long, every collision is assumed to count, less any that a calculated saddle before that state turns back. Otherwise it's the collisions times the chance of its likeliest reaction that leaves its central atom there. It has a range where a product can fall back or carry that atom off, or where the whole molecule, if it ignored its neighbours, would fill most sites but leaves within a second, as the further step that uses that state up takes a second or no time. Where r²SCAN+rVV10 has a by-product leave within that second, its calculated exit is the further step, and gives no range.", "log10_of_the_precursor's_uptake_on_Mo(110)_over_that_on_GaN": {"r²SCAN+rVV10": [0.2, 1.5, 2.5], "rev-vdW-DF2": ["0.0 to 2.1", 3.2, 3.9], "optB88-vdW": [0.5, 1.9, 2.8], "spread": [1.9, 1.7, 1.4]}, "at_400_C": "By r²SCAN+rVV10, on Mo(110) the precursor binds by 6.8 eV and stays, and is assumed to be taken up at every collision, which is an upper limit, as any barrier on its way in is left out. On GaN the precursor is taken up by reacting (O–H* + MoCl₅ → O–MoCl₄* + HCl), at about 10^3 s⁻¹. On GaN part of that reaction's way has no calculated top, so the rate may be too high. On GaN a reaction whose path wasn't found could be faster. Its calculated uptake is at least tenfold faster on Mo(110) by all 3 methods. It's over 1 s⁻¹ on both by all 3 methods."}, "run_times": {"about": "Measured hours of all the calculations that this pair draws on, most of which other records share. A card is a GPU.", "programs": ["dft", "dft", "PET-MAD-S 1.6.0", "simple-dftd3 1.7"], "r²SCAN+rVV10": {"core_hours": 709.05}, "rev-vdW-DF2": {"core_hours": 34.98}, "optB88-vdW": {"core_hours": 46.37}, "HSE06-D3(BJ)": {"core_hours": 145.73}, "ωB97M-V": {"core_hours": 218.33, "card_hours": 0.01}, "searches, and other runs": {"core_hours": 68.53, "card_hours": 0.05}}}